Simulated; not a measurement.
{"formula": "Ta2PtTe6", "space_group": "C2/m", "property": "Bader charges", "method": {"name": "r²SCAN+rVV10, with Bader's analysis of the density", "program": "our DFT code", "known_error": "In our tests on over 100 crystals, our DFT code's and VASP's mean charges of an element differed by 0.01 e in the median, and by about 0.3 e at most, in perchlorates, where our DFT code's match a calculation with all the electrons."}, "notes": ["Sites are numbered by element in the order of the structure's list, and are given only where an element's atoms differ by 0.05 e or more.", "A Bader charge is not an oxidation state: in a salt it's usually smaller, and in an alloy it also counts how the atoms share the space.", "Our own script averages the atoms' charges, and gives any maximum of the density on a bond between two like atoms of a non-metal or metalloid to those atoms.", "Electrons between the atoms, as in an electride, count as an atom's unless the density has a maximum there.", "The values leave out spin–orbit coupling."], "structure": {"cell": {"a": 13.714, "b": 3.589, "c": 11.301, "beta": 117.19}, "sites": [["Pt", "2a", 0, 0, 0], ["Ta", "4i", 0.3261, 0, 0.7137], ["Te", "4i", 0.0009, 0, 0.2333], ["Te", "4i", 0.2146, 0, 0.1233], ["Te", "4i", 0.3375, 0, 0.4595]], "relaxed_in": "r²SCAN+rVV10", "starting_structure": "a calculated one from the Open Quantum Materials Database"}, "values": {"mean_charges_e": {"Pt": -0.44, "Ta": 1.37, "Te": -0.38}, "charges_of_unlike_sites_e": {"Te1": -0.31, "Te2": -0.32, "Te3": -0.52}, "mean_basin_volumes_Å3": {"Pt": 23.3, "Ta": 15.3, "Te": 32.2}}, "ground_state": {"method": "r²SCAN+rVV10", "program": "our DFT code", "energy_above_hull_meV_per_atom": 47, "magnetic_order": "none"}, "run_times": {"this_property": ["Our DFT code, r²SCAN+rVV10 single point with Bader charges (9 atoms, 400 k-points): 20 s on 16 vCPUs (AMD EPYC)."]}}